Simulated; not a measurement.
{"formula": "SrZr(BO3)2", "space_group": "R-3", "property": "phonon spectrum", "method": {"name": "harmonic phonons by finite displacements in r²SCAN", "program": "The DFT code for the forces and phonopy 4.13 for the interpolation, with our own scripts for the force constants and sums", "known_error": "In our tests of r²SCAN on insulators without moments, the highest optical frequency at Γ, without any longitudinal shift, was typically 1.3% from the measured one (91 crystals) and the entropy at 298 K 1.2% (62), with nine in ten within about 6 and 4%, but one soft polar mode was 30% too low."}, "notes": ["The force constants are from frozen waves at 4 distinct wavevectors, on a superlattice that is at least 10 Å across.", "The LO–TO splitting is from Born charges and ε∞ found by perturbation theory with r²SCAN.", "The optical frequencies at Γ are without the shift of the longitudinal modes.", "The sums over the modes are given whether or not the crystal survives to each temperature, and leave out anharmonicity and thermal expansion.", "An instability between the calculated wavevectors could be missed, as could a weak one to a uniform strain.", "The Debye temperature is that of a Debye spectrum with the same mean frequency, and can lie far from the usual one, which rests on the sound waves.", "The dispersion's lines are in the reciprocal axes of the conventional cell, and run from Γ up to the wave that doubles the primitive cell. A point with * is interpolated, which is least sure for the lowest branches, and can make a real mode imaginary. At ζ = 0 the longitudinal modes have their shift for that direction.", "Wavevectors q are in the reciprocal axes of the conventional cell.", "The remaining notes are on the crystal's structure and ground state.", "The gap in r²SCAN is typically 20 to 30% too narrow, by our tests."], "values": {"has_imaginary_modes": false, "highest_frequency_cm-1": 1395, "optical_frequencies_at_gamma_cm-1": [116, 116, 121, 177, 177, 209, 209, 220, 228, 310, 310, 350, 377, 377, 414, 613, 613, 629, 629, 717, 741, 968, 992, 1222, 1222, 1245, 1245], "highest_longitudinal_frequency_at_gamma_cm-1": 1395, "frequencies_at_zone_boundary_cm-1": {"q = (0, 1/2, 1)": [30, 88, 105, 108, 144, 160, 176, 199, 209, 226, 239, 265, 330, 335, 349, 352, 377, 419, 600, 616, 621, 659, 727, 730, 973, 976, 1238, 1243, 1252, 1375], "q = (1/2, 0, 1/2)": [68, 87, 118, 124, 135, 170, 184, 192, 209, 210, 249, 258, 328, 334, 339, 348, 375, 416, 607, 612, 632, 652, 726, 729, 970, 977, 1241, 1242, 1266, 1374], "q = (0, 0, 3/2)": [74, 74, 87, 87, 125, 156, 163, 163, 202, 222, 224, 224, 338, 338, 353, 353, 414, 438, 616, 616, 626, 626, 749, 760, 977, 994, 1231, 1231, 1236, 1236]}, "dispersion_cm-1": {"(ζ, 0, 0)": {"ζ = 0": [0, 0, 0, 116, 121, 126, 177, 177, 209, 219, 220, 228, 310, 350, 377, 377, 414, 441, 613, 629, 629, 630, 717, 741, 968, 992, 1222, 1245, 1245, 1395], "ζ = 3/4*": [63, 82, 104, 113, 125, 158, 173, 187, 193, 229, 239, 249, 333, 342, 352, 361, 384, 420, 605, 621, 627, 641, 734, 739, 968, 981, 1235, 1241, 1261, 1322], "ζ = 3/2": [30, 88, 105, 108, 144, 160, 176, 199, 209, 226, 239, 265, 330, 335, 349, 352, 377, 419, 600, 616, 621, 659, 727, 730, 973, 976, 1238, 1243, 1252, 1375]}, "(ζ, ζ, 0)": {"ζ = 0": [0, 0, 0, 116, 121, 126, 177, 177, 209, 219, 220, 228, 310, 350, 377, 377, 414, 441, 613, 629, 629, 630, 717, 741, 968, 992, 1222, 1245, 1245, 1395], "ζ = 1/3*": [80, 90, 113, 124, 159, 164, 188, 195, 214, 220, 241, 243, 326, 337, 340, 365, 368, 400, 603, 612, 625, 660, 727, 727, 973, 973, 1238, 1255, 1275, 1357], "ζ = 1/2": [30, 88, 105, 108, 144, 160, 176, 199, 209, 226, 239, 265, 330, 335, 349, 352, 377, 419, 600, 616, 621, 659, 727, 730, 973, 976, 1238, 1243, 1252, 1375]}, "(0, 0, ζ)": {"ζ = 0": [0, 0, 0, 116, 116, 161, 177, 177, 209, 209, 220, 233, 310, 310, 377, 377, 414, 443, 613, 613, 629, 629, 741, 766, 979, 992, 1222, 1222, 1245, 1245], "ζ = 3/4*": [44, 44, 77, 106, 106, 164, 169, 169, 212, 218, 218, 227, 320, 320, 369, 369, 414, 440, 614, 614, 628, 628, 744, 764, 978, 993, 1225, 1225, 1242, 1242], "ζ = 3/2": [74, 74, 87, 87, 125, 156, 163, 163, 202, 222, 224, 224, 338, 338, 353, 353, 414, 438, 616, 616, 626, 626, 749, 760, 977, 994, 1231, 1231, 1236, 1236]}}, "density_of_states": {"bin_width_cm-1": 100, "percent_of_modes": [8, 20, 13, 16, 4, 1, 13, 7, 0, 7, 0, 0, 10, 3]}, "mean_frequency_cm-1": 504, "mean_frequency_by_element_cm-1": {"Sr": 121, "Zr": 223, "B": 897, "O": 484}, "debye_temperature_of_the_mean_frequency_K": 967, "widest_gap_cm-1": 228, "branch_groups": [{"branches": 12, "range_cm-1": [0, 265], "kinetic_energy_percent": {"O": 52, "Sr": 25, "Zr": 18}}, {"branches": 6, "range_cm-1": [309, 443], "kinetic_energy_percent": {"O": 78, "Zr": 13}}, {"branches": 4, "range_cm-1": [597, 660], "kinetic_energy_percent": {"O": 88}}, {"branches": 2, "range_cm-1": [717, 766], "kinetic_energy_percent": {"B": 74, "O": 26}}, {"branches": 2, "range_cm-1": [966, 994], "kinetic_energy_percent": {"O": 99}}, {"branches": 4, "range_cm-1": [1222, 1395], "kinetic_energy_percent": {"B": 73, "O": 26}}], "zero_point_energy_meV_per_atom": 93.8, "vibrational_free_energy_meV_per_atom": {"50 K": 94, "100 K": 92, "200 K": 84, "298 K": 69, "600 K": -8, "1000 K": -160}, "vibrational_entropy_J_per_K_mol_atoms": {"50 K": 1.3, "100 K": 4.7, "200 K": 11.6, "298 K": 17.4, "600 K": 30.6, "1000 K": 42.1}, "isochoric_heat_capacity_J_per_K_mol_atoms": {"50 K": 2.8, "100 K": 7.2, "200 K": 12.9, "298 K": 16.2, "600 K": 21.3, "1000 K": 23.4}, "isochoric_specific_heat_at_298_K_J_per_g_K": 0.547, "mean_on_site_force_constant_N_per_m": {"Sr": 95, "Zr": 372, "B": 616, "O": 320}, "rms_displacement_along_one_axis_at_298_K_Å": {"Sr": 0.095, "Zr": 0.071, "B": 0.08, "O": 0.098}, "rms_displacement_along_one_axis_at_0_K_Å": {"Sr": 0.043, "Zr": 0.034, "B": 0.053, "O": 0.06}, "rms_displacement_by_axis_at_298_K_Å": {"Sr": {"c": 0.087, "perpendicular to c": 0.099}, "Zr": {"c": 0.08, "perpendicular to c": 0.066}, "B": {"c": 0.089, "perpendicular to c": 0.075}, "O": {"c": 0.112, "perpendicular to c": 0.09}}}, "structure": {"cell": {"a": 5.049, "c": 16.655}, "sites": [["Sr", "3a", 0, 0, 0], ["Zr", "3b", 0, 0, 0.5], ["B", "6c", 0, 0, 0.2401], ["O", "18f", 0.0375, 0.4268, 0.908]], "relaxed_in": "r²SCAN", "starting_structure": "a calculated one, made by putting other elements into a structure from the Materials Project or the Crystallography Open Database and relaxing it with the learned potential PET-OMat"}, "ground_state": {"method": "r²SCAN", "program": "dft", "energy_above_hull_meV_per_atom": 0, "magnetic_order": "none"}, "notes_on_the_results": {"notes": ["The zone's boundary is listed only where a wave doubles the cell. The softest mode there has 50% of its kinetic energy on Sr, 28% on O and 19% on Zr, and moves the atoms mostly perpendicular to c."]}, "run_times": {"this_property": ["r²SCAN single point, 13 runs (10 atoms, 128 k-points): 8 to 17 s each on 4 vCPUs (AMD EPYC), summing to 3.1 min.", "r²SCAN single point, 38 runs (20 atoms, 64 k-points): 8 to 11 s each on 16 vCPUs (AMD EPYC), summing to 5.9 min.", "r²SCAN DFPT permittivity and Born charges with their ground state (10 atoms, 81 k-points, further k-points of its own for the field's response): 10 s on 16 vCPUs (AMD EPYC).", "phonopy, phonon spectrum and thermal properties from given force constants (10 atoms): 6 s on 4 vCPUs (AMD EPYC).", "phonopy, phonon density of states from given force constants (10 atoms): 4 s on 4 vCPUs (AMD EPYC).", "phonopy, phonon dispersion from given force constants (10 atoms): 2 s on 4 vCPUs (AMD EPYC).", "Together these used 1.8 vCPU-hours."]}}